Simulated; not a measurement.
{"formula": "Pr2(HPO3)3·H2O", "space_group": "P2_1/c", "property": "point defect", "of": {"defect": "Cl on O's site", "site": ["O", "4e", 0.3447, 0.1165, 0.7973]}, "method": {"name": "r²SCAN supercell at one k-point, searched from several starting structures in PBEsol, corrected for its size, and set against HSE06's band edges", "program": "VASP 6.6.1, with our DFT code for the band edges and the permittivity, and pydefect 0.10.1 for the correction", "known_error": "Twenty donors' levels were 0.15 eV from measured ones on average, but the seven deeper than 0.1 eV were 0.4 off and the worst 1.4; formation energies were 0.5 eV off for Schottky and Frenkel pairs, nearly all in halides, and a like calculation of neutral oxygen vacancies was 0.8 eV off."}, "notes": ["Aligned by the mean electrostatic potential, HSE06's valence-band top lies 0.79 eV below r²SCAN's, and its conduction-band bottom 0.37 eV above r²SCAN's, whose gap is 6.26 eV with the supercell's settings. The 4f electrons of Pr are held in the core, so any band edge, level or trapping that they would bring is left out. Unless it is said below, a deep level stays put while those edges move, so its depth changes by that edge's shift.", "The remaining notes are on the crystal's structure and ground state.", "Pr is calculated as trivalent, with its 4f electrons held in the core, so their moment and levels are left out. Its PAW file is pslibrary's, regenerated with an added f projector that was set by agreement with VASP.", "The gap in r²SCAN is usually too narrow, but the 4f levels that are left out, above all Pr's and Tb's, can really lie inside a wide gap, and make the real one narrower still."], "caution": "Some of these results are doubtful; see the notes after them.", "values": {"host_band_gap_eV": 7.43, "stable_charges": [1, -1], "transition_levels": [{"charges": "+1/-1", "above_valence_band_eV": 4.71, "below_conduction_band_eV": 2.72}], "formation_energy_with_fermi_level_at_valence_band_top_eV": {"+1": -2.67, "0": 3.03, "-1": 6.74}, "formation_energy_with_fermi_level_in_mid_gap_eV": 1.04, "growth_for_these_energies": {"chemical_potentials_from_elements_at_0_K_eV": {"Cl": -1.64, "O": -3.19}, "in_equilibrium_with": ["the phases into which the crystal would decompose, in its place", "solid PH₃ from our own calculations", "solid (H₃PO₄)₂·H₂O from the Materials Project", "solid PrPO₄ from the Materials Project", "solid PH₄Cl (structure by analogy)"]}}, "structure": {"cell": {"a": 9.634, "b": 8.048, "c": 13.611, "beta": 113.51}, "sites": [["Pr", "4e", 0.0903, 0.2129, 0.4619], ["Pr", "4e", 0.317, 0.0791, 0.2676], ["H", "4e", 0.1439, 0.7453, 0.3339], ["H", "4e", 0.2784, 0.0713, 0.8298], ["H", "4e", 0.3053, 0.7294, 0.5213], ["H", "4e", 0.3603, 0.0307, 0.7515], ["H", "4e", 0.5026, 0.6077, 0.4794], ["P", "4e", 0.0446, 0.6159, 0.3289], ["P", "4e", 0.2678, 0.6953, 0.1001], ["P", "4e", 0.4447, 0.2489, 0.0542], ["O", "4e", 0.0571, 0.1682, 0.1142], ["O", "4e", 0.0609, 0.0885, 0.2895], ["O", "4e", 0.1398, 0.0362, 0.8797], ["O", "4e", 0.1444, 0.5641, 0.0446], ["O", "4e", 0.1924, 0.6718, 0.6435], ["O", "4e", 0.3362, 0.1894, 0.1052], ["O", "4e", 0.3447, 0.1165, 0.7973], ["O", "4e", 0.3431, 0.1557, 0.4529], ["O", "4e", 0.4115, 0.6185, 0.181], ["O", "4e", 0.4179, 0.6597, 0.8707]], "relaxed_in": "r²SCAN", "starting_structure": "a measured one from the Crystallography Open Database"}, "ground_state": {"method": "r²SCAN", "program": "our DFT code", "energy_above_hull_meV_per_atom": 29, "magnetic_order_without_4f_moments": "none"}, "notes_on_the_results": {"notes": ["Charges from +1 to −1 were calculated, in a supercell of 160 atoms whose images lie 12.6 Å apart. There, at one mean-value k-point, away from Γ, VASP relaxed twelve defect structures with PBEsol, and then, with r²SCAN, the best at each charge that the defect held. A relaxation stops, often at its first step in the second functional, once it is predicted to gain under 4 meV more in the first or 8 meV in the second, and that gain is counted. One that runs out of steps may have up to 50 meV left. The size correction (after Kumagai and Oba) uses a static permittivity of 6.5 to 7.5 by axis. Of three sites it is on the one that is lowest at a charge of +1, by 0.70 and 0.78 eV in PBEsol. Its other charges were started only there, and on another site its levels may differ. Of the ten sites that O has, only three were calculated.", "The level (+1/−1) takes more than one electron at once (negative U), and there the charge 0 lies 0.99 eV higher.", "At a charge of +1, it has 2 H at 1.79 to 1.84 Å, where O had 2 H at 0.98 Å, and lies 0.4 Å off the site, and one H atom has moved 1.1 Å away from the defect's site. At a charge of −1, it has 1 H at 1.58 Å, where O had 2 H at 0.98 Å, and lies 0.4 Å off the site, and one H atom has moved 2.4 Å off its site.", "By these energies the crystal can't form from H₂ and O₂ at 1000 K and 1 bar (−0.71 eV for H and −1.10 eV for O), so, of the growths that its competing phases allow, the one that needs the least of those gases is taken, whether or not it is the best. These energies put the crystal 29 meV per atom above its competing phases of other formulas, which is within the functional's error, so it is taken as level with them, which narrows the chemical potentials' range or fixes them.", "With the Fermi level less than 2.67 eV above the valence-band top, or less than 0.68 eV below the conduction-band bottom, its energy is below zero, so it would form until it had pushed the Fermi level back.", "Only the nearest neighbours are listed, so longer bonds may be left out. HSE06 often makes so wide a gap too narrow, by a few tenths of an eV or, in the widest, by over 2 eV, so levels may lie further from one edge or both than is given, and one just inside the true gap may be missed. The edges' error also passes into the formation energies of charged states, and of those with a shallow or localised carrier."]}, "run_times": {"this_property": ["Our DFT code, r²SCAN single point (80 atoms, 12 k-points): 16 s on 16 vCPUs (Intel Xeon).", "Our DFT code, HSE06 single point with band energies (80 atoms, 9 k-points, bands at 2 k-points): 4.7 min on 32 vCPUs (Intel Xeon).", "Our DFT code, r²SCAN single point with band energies (80 atoms, 24 k-points, bands at 4 k-points): 43 s on 16 vCPUs (Intel Xeon).", "Our DFT code, r²SCAN DFPT Γ-point phonons, permittivity and Born charges with their ground state (80 atoms, 12 k-points): 75 min on 16 vCPUs (AMD EPYC).", "pydefect, finite-size charge corrections, 11 runs: 2 to 3 s each on 4 vCPUs (AMD EPYC), summing to 31 s.", "Its runs, timed or not, include those on the perfect crystal, and any on an element, but not those behind its hull of competing phases."]}}